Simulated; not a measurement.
{"formula": "LiSr2ScB4O10", "space_group": "P2_1/c", "property": "electric field gradients and quadrupole couplings", "method": {"name": "r²SCAN", "program": "dft", "known_error": "In our tests on 74 crystals, 83 quadrupole couplings of various elements lay typically 10% from the measured ones, and within 25% four times in five, though small ones can be far off."}, "notes": ["The gradients are for atoms at rest. Vzz is the tensor's principal value of largest size. A coupling is the size of eQVzz/h, for the isotope's tabulated quadrupole moment Q (Stone, IAEA, INDC(NDS)-0833, 2021). A site's number counts its element's sites in the structure's order.", "The remaining notes are on the crystal's structure and ground state.", "The gap in r²SCAN is typically 20 to 30% too narrow, by our tests."], "caution": "Some of these results are doubtful; see the notes after them.", "structure": {"cell": {"a": 12.531, "b": 5.229, "c": 13.812, "beta": 117.76}, "sites": [["Li", "4e", 0.0219, 0.1014, 0.401], ["Sr", "4e", 0.1679, 0.6176, 0.3502], ["Sr", "4e", 0.4702, 0.5619, 0.6229], ["Sc", "4e", 0.2526, 0.0692, 0.618], ["B", "4e", 0.1048, 0.1396, 0.2069], ["B", "4e", 0.128, 0.5812, 0.5515], ["B", "4e", 0.3572, 0.5589, 0.7731], ["B", "4e", 0.3579, 0.1107, 0.45], ["O", "4e", 0.0747, 0.0936, 0.2867], ["O", "4e", 0.1023, 0.5743, 0.6409], ["O", "4e", 0.1219, 0.6842, 0.0059], ["O", "4e", 0.1354, 0.1259, 0.6846], ["O", "4e", 0.1597, 0.1295, 0.0132], ["O", "4e", 0.3444, 0.5725, 0.8684], ["O", "4e", 0.3608, 0.0037, 0.5413], ["O", "4e", 0.3595, 0.7135, 0.2264], ["O", "4e", 0.3699, 0.1381, 0.9369], ["O", "4e", 0.3736, 0.1634, 0.2309]], "relaxed_in": "r²SCAN", "starting_structure": "a measured one from the Crystallography Open Database"}, "values": {"sites": {"Li": {"Vzz_1e21_V_per_m2": -0.053, "asymmetry": 0.19, "isotope": "7Li", "quadrupole_coupling_size_MHz": 0.052, "highest_NQR_line_MHz": 0.026}, "Sr1": {"Vzz_1e21_V_per_m2": 3.52, "asymmetry": 1.0, "isotope": "87Sr", "quadrupole_coupling_size_MHz": 25.9, "highest_NQR_line_MHz": 3.95}, "Sr2": {"Vzz_1e21_V_per_m2": 4.96, "asymmetry": 0.73, "isotope": "87Sr", "quadrupole_coupling_size_MHz": 36.6, "highest_NQR_line_MHz": 5.83}, "Sc": {"Vzz_1e21_V_per_m2": -2.2, "asymmetry": 0.51, "isotope": "45Sc", "quadrupole_coupling_size_MHz": 11.7, "highest_NQR_line_MHz": 2.44}, "B1": {"Vzz_1e21_V_per_m2": 2.57, "asymmetry": 0.58, "Vzz_axis": "at 90° to its shortest bond (to O)", "isotope": "11B", "quadrupole_coupling_size_MHz": 2.52, "highest_NQR_line_MHz": 1.33}, "B2": {"Vzz_1e21_V_per_m2": 2.68, "asymmetry": 0.34, "Vzz_axis": "at 90° to its shortest bond (to O)", "isotope": "11B", "quadrupole_coupling_size_MHz": 2.63, "highest_NQR_line_MHz": 1.34}, "B3": {"Vzz_1e21_V_per_m2": 2.71, "asymmetry": 0.28, "Vzz_axis": "at 88° to its shortest bond (to O)", "isotope": "11B", "quadrupole_coupling_size_MHz": 2.66, "highest_NQR_line_MHz": 1.34}, "B4": {"Vzz_1e21_V_per_m2": 2.64, "asymmetry": 0.53, "Vzz_axis": "at 89° to its shortest bond (to O)", "isotope": "11B", "quadrupole_coupling_size_MHz": 2.59, "highest_NQR_line_MHz": 1.35}, "O1": {"Vzz_1e21_V_per_m2": -6.71, "asymmetry": 0.4, "isotope": "17O", "quadrupole_coupling_size_MHz": 4.15, "highest_NQR_line_MHz": 1.21}, "O2": {"Vzz_1e21_V_per_m2": 8.26, "asymmetry": 0.41, "isotope": "17O", "quadrupole_coupling_size_MHz": 5.11, "highest_NQR_line_MHz": 1.49}, "O3": {"Vzz_1e21_V_per_m2": -6.16, "asymmetry": 0.67, "isotope": "17O", "quadrupole_coupling_size_MHz": 3.82, "highest_NQR_line_MHz": 1.07}, "O4": {"Vzz_1e21_V_per_m2": -5.6, "asymmetry": 0.88, "isotope": "17O", "quadrupole_coupling_size_MHz": 3.47, "highest_NQR_line_MHz": 0.936}, "O5": {"Vzz_1e21_V_per_m2": -5.6, "asymmetry": 0.78, "isotope": "17O", "quadrupole_coupling_size_MHz": 3.46, "highest_NQR_line_MHz": 0.951}, "O6": {"Vzz_1e21_V_per_m2": 8.64, "asymmetry": 0.64, "isotope": "17O", "quadrupole_coupling_size_MHz": 5.35, "highest_NQR_line_MHz": 1.5}, "O7": {"Vzz_1e21_V_per_m2": -5.15, "asymmetry": 0.74, "isotope": "17O", "quadrupole_coupling_size_MHz": 3.19, "highest_NQR_line_MHz": 0.88}, "O8": {"Vzz_1e21_V_per_m2": -6.06, "asymmetry": 0.67, "isotope": "17O", "quadrupole_coupling_size_MHz": 3.75, "highest_NQR_line_MHz": 1.05}, "O9": {"Vzz_1e21_V_per_m2": -6.8, "asymmetry": 0.39, "isotope": "17O", "quadrupole_coupling_size_MHz": 4.21, "highest_NQR_line_MHz": 1.23}, "O10": {"Vzz_1e21_V_per_m2": -6.42, "asymmetry": 0.76, "isotope": "17O", "quadrupole_coupling_size_MHz": 3.97, "highest_NQR_line_MHz": 1.09}}}, "ground_state": {"method": "r²SCAN", "program": "dft", "energy_above_hull_meV_per_atom": 0, "magnetic_order": "none"}, "notes_on_the_results": {"notes": ["By Löwdin's projections, B2's p orbital along the axis of Vzz holds 0.53 electrons, and the two across it 0.64 each on average; B3's p orbital along the axis of Vzz holds 0.52 electrons, and the two across it 0.64 each on average; B4's p orbital along the axis of Vzz holds 0.53 electrons, and the two across it 0.64 each on average. These counts move charge from anions to cations, so they compare only between sites with like neighbours, and to about 0.03 electron. In our tests an imbalance of under 0.2 electron followed the gradient poorly.", "Where the asymmetry is near 1, Vzz's sign and axis say little."]}, "run_times": {"this_property": ["r²SCAN single point with electric field gradients (72 atoms, 63 k-points): 32 s on 16 vCPUs (AMD EPYC).", "r²SCAN single point (72 atoms, 63 k-points): 53 s on 16 vCPUs (AMD EPYC).", "Together these used 23 vCPU-minutes."]}}